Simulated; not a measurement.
{"formula": "Ba2SnS4", "space_group": "Ama2", "property": "Bader charges", "method": {"name": "r²SCAN+rVV10, with Bader's analysis of the density", "program": "our DFT code", "known_error": "In our tests on over 100 crystals, our DFT code's and VASP's mean charges of an element differed by 0.01 e in the median, and by about 0.3 e at most, in perchlorates, where our DFT code's match a calculation with all the electrons."}, "notes": ["A Bader charge is not an oxidation state: in a salt it's usually smaller, and in an alloy it also counts how the atoms share the space.", "Our own script averages the atoms' charges, and gives any maximum of the density on a bond between two like atoms of a non-metal or metalloid to those atoms.", "The values leave out spin–orbit coupling.", "The remaining notes are on the crystal's structure and ground state.", "The gap in r²SCAN+rVV10 is typically 20 to 30% too narrow, by our tests."], "caution": "The crystal's structure or ground state is in some doubt; see the notes after the results.", "values": {"mean_charges_e": {"Ba": 1.51, "Sn": 1.55, "S": -1.14}, "mean_basin_volumes_Å3": {"Ba": 27.5, "Sn": 18.0, "S": 33.8}}, "structure": {"cell": {"a": 10.34, "b": 10.694, "c": 7.582}, "sites": [["Ba", "4a", 0, 0, 0], ["Ba", "4b", 0.25, 0.1885, 0.4589], ["Sn", "4b", 0.25, 0.2795, 0.9715], ["S", "4b", 0.25, 0.0791, 0.8226], ["S", "4b", 0.25, 0.4335, 0.7413], ["S", "8c", 0.0591, 0.2819, 0.1529]], "relaxed_in": "r²SCAN+rVV10", "starting_structure": "a calculated one from the Open Quantum Materials Database"}, "ground_state": {"method": "r²SCAN+rVV10", "program": "our DFT code", "energy_above_hull_meV_per_atom": 13, "magnetic_order": "none"}, "notes_on_the_results": {"notes": ["The remaining notes are on the crystal's structure and ground state.", "The crystal lies 13 meV per atom above another structure of this formula, one from the Materials Project in space group P2_1/c."]}, "run_times": {"this_property": ["Our DFT code, r²SCAN+rVV10 single point with Bader charges (14 atoms, 96 k-points): 39 s on 4 vCPUs (AMD EPYC)."]}}